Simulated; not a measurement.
{"step": "CNH* → CN* + H*", "face": "Ti₅Si₃(0001)", "about": "Part of a network of reactions for the thermal atomic layer deposition of Ti5Si3 on itself. The slab was cut from the crystal at rev-vdW-DF2's lattice (a = 7.444, c = 5.105 Å), and is 7.7 Å thick, with its lowest 53% of atoms held and Si and Ti outermost. In rev-vdW-DF2 it had the lowest surface energy of 13 endings of 3 low-index faces that aren't polar, each in its smallest cell, at chemical potentials midway between those of the film's equilibria with its two neighbouring solids. It's a magnet in rev-vdW-DF2, with up to 0.3 μB on an atom, and the learned potentials that proposed its structures take no spin. In rev-vdW-DF2's tests of this slab with Cl, CO and an adatom, a finer k-mesh than the energies' moved an energy of adsorption by up to 0.005 eV (0.2%), and more held layers by 0.08 eV (3.8%), where the percentages are of those energies' mean size. The moments lie in the slab's held underside, and the calculated crystal has none. They vary by a few μB a cell with the method and the k-mesh, at little cost in energy. r²SCAN+rVV10 would make the clean slab a stronger magnet, and 10 meV an atom lower than without spin, but that state isn't used.", "method": "Plane-wave PAW DFT in our DFT code. rev-vdW-DF2 made the structures and vibrations, from starts that learned potentials proposed, and r²SCAN+rVV10, optB88-vdW and RPBE are single points on those structures. optB88-vdW is close kin to rev-vdW-DF2, so their agreement shows little, and RPBE has no dispersion, so it binds large fragments too weakly. A star marks what is adsorbed. Each fragment is alone in its cell on a clean face, where a film that grows is crowded and rough. Energies are electronic, with no zero-point energy unless they say so. The slab is Ti54Si36, with its lowest 48 atoms held, in a cell of 1.44 nm² by 22.5 Å, with a dipole correction. Its k-mesh is 2×2 shifted for structures and 3×3 shifted for energies, which are extrapolated from a Gaussian smearing of 0.2 eV. Each energy had a search for lower electronic states. rev-vdW-DF2's also tested for a magnet, and the other methods have spin only where it found one. Wavenumbers are with the slab held still, so by the reduced mass the stretch of a bond to one of its atoms is too low, by up to about half where that atom is much the lighter. Reactants and products are each at their lowest found, and apart, from runs that aren't among those timed here. Atoms count as bonded within 1.22 times the sum of their covalent radii plus 0.1 Å, and hollows of different stacking aren't told apart.", "search": "The learned potential PET-MAD began 18 scans and 40 guesses with the bonds half made, and refined the lowest, which it also tried at 24 other places. Another learned potential climbed from 32 copies of the lowest tops. A second search began from a low pose of CNH* that DFT had relaxed. DFT tried 4 of the lowest paths, and a lower one may exist. Moves between sites and conformers are taken to be faster than the step. One calculator jumped between all these structures, which is the likely cause of any warning on its trajectory's energy.", "known_errors": ["Against 15 barriers of small molecules on Ru, Rh, Ir and NiAl, derived from measurements (three are those of functionals that match molecular beams, one of them RPBE), the mean absolute error was 0.41 eV (46% of the mean size) in rev-vdW-DF2, 0.50 (55%) in r²SCAN+rVV10, 0.35 (39%) in optB88-vdW and 0.16 (18%) in RPBE. On average rev-vdW-DF2 put the 7 from the gas 0.56 eV (77%) too low, the 5 splittings on the surface 0.29 eV (31%) too low and the 3 recombinations 0.28 eV (22%) too high. In rev-vdW-DF2, 29 differences between them of over 0.2 eV (0.87 on average) were 58% off, and 86% had the right sign. So rev-vdW-DF2 missed our pass mark (0.2 eV and 25%, with differences under 50% off and 85% right in sign). RPBE met it. Trends between faces are barely tested. No measured case had a halogen, a precursor or a large ligand, or was on Mo or a silicide.", "A random 162 steps were searched again on PET-MAD alone, about three times as hard and from another seed. In rev-vdW-DF2 its top was over 0.1 eV lower (about 14% of a typical barrier) in 24, and that much higher in 11. Only 10 of the lower ones were converged saddles that lead to the products, and those were at most 0.5 eV lower.", "As a test of the program alone, VASP made r²SCAN+rVV10 single points on the same structures for 1099 steps of smaller fragments without spin. Its barriers differed from our DFT code's by a mean 0.004 eV (0.6% of their mean size), and by at most 0.03."], "outcome": "The top is a saddle that was converged on DFT's forces, with a negative curvature along its mode. DFT relaxations from its two sides gave the structures before and after it. Those could stop at 0.05 eV/Å, so either may be a shelf and no true minimum.", "top_above_the_reactants_eV": {"rev-vdW-DF2": 0.03, "r²SCAN+rVV10": 0.02, "optB88-vdW": 0.05, "RPBE": 0.02, "range": "0.03 eV, of values near zero (0.03 eV without RPBE)"}, "reaction_energy_eV": {"rev-vdW-DF2": -0.94, "r²SCAN+rVV10": -1.03, "optB88-vdW": -1.01, "RPBE": -1.24, "range": "0.30 eV, 28% of their mean size (0.09 eV without RPBE)", "signs": "agree"}, "rates": {"about": "By transition-state theory, at kT/h over the highest in free energy of the top and the two sides, with no tunnelling, diffusion or count of equivalent paths. Where two fragments meet, a constant is per site, and is to be multiplied by both coverages. The adsorbate's atoms vibrate harmonically on a rigid slab, with imaginary modes and those under 50 cm⁻¹ raised to that, which understates the entropy of what is loosely bound.", "°C": [200, 300, 400], "forward": "In every method its free energy only falls, so it's at the theory's ceiling of kT/h, about 1e13 per s.", "backward": {"rev-vdW-DF2_zero_point_change_to_the_top_eV": -0.07, "rev-vdW-DF2_prefactor_over_the_top_at_300_°C_per_s": "8.7e+12", "log10_rate_constant_per_s": {"rev-vdW-DF2": [2.7, 4.6, 5.9], "r²SCAN+rVV10": [1.8, 3.8, 5.3], "optB88-vdW": [2.0, 4.0, 5.4], "RPBE": [-0.5, 2.0, 3.7], "range": [3.2, 2.6, 2.2], "range_without_RPBE": [0.9, 0.8, 0.6]}}}, "in_rev-vdW-DF2": {"apart": {"CNH*": "C to 6 Ti; N to 3 Ti; H to 1 Ti", "CN*": "C to 1 Si and 2 Ti; N to 3 Ti", "H*": "H to 3 Ti"}, "along_the_path": {"before": {"eV_against_the_top_on_the_structures_mesh": -0.02, "parting_N2–H3_Å": 1.1, "bonded": "C to 6 Ti; N to 3 Ti; H to 2 Ti"}, "top": {"eV_against_the_top_on_the_structures_mesh": 0.0, "parting_N2–H3_Å": 1.22, "bonded": "C to 6 Ti; N to 3 Ti; H to 2 Ti"}, "after": {"eV_against_the_top_on_the_structures_mesh": -1.04, "parting_N2–H3_Å": 2.32, "bonded": "C to 6 Ti; N to 3 Ti; H to 1 Si"}}, "at_the_top": {"bonds_to_the_slab_Å": {"C1–Ti(s)": [2.15, 2.16, 2.16, 2.25, 2.29, 2.3], "N2–Ti(s)": [1.97, 2.04, 2.04], "H3–Ti(s)": [2.03, 2.03]}, "own_bonds_Å": {"C1–N2": 1.51, "N2–H3": 1.22}, "bader_charge_e": -2.24, "bader_charges_e": {"C1": -1.14, "N2": -1.22, "H3": 0.11}, "work_function_eV": {"clean": 4.54, "with_it": 4.41}, "d_band_centre_of_the_bonded_atoms_when_clean_eV": 1.0, "moment_of_the_cell_μB": {"clean": 2.07, "with_it": 2.47}, "largest_move_of_a_slab_atom_Å": 0.24, "wavenumbers_cm-1": "796i 377 415 478 526 568 733 860 1259", "structure_Å": "C1 0.00 0.00 -1.14; N2 0.00 -0.02 0.37; H3 0.00 1.12 0.81; Ti(s) -1.56 -0.94 -2.54; Ti(s) 1.55 -0.94 -2.54; Ti(s) 0.00 1.78 -2.52; Ti(s) -0.01 -1.92 -0.16; Ti(s) -1.74 0.86 -0.20; Ti(s) 1.74 0.87 -0.20"}}, "doubts": ["Some of these results are doubtful; see the notes after them."], "notes_on_the_results": {"doubts": ["CNH* has no spin in r²SCAN+rVV10, which would make the slab a stronger magnet. Its energy includes rev-vdW-DF2's change with spin less the clean slab's, of -0.02 eV.", "CNH* had the program's warning on its electronic state: unconfirmed state.", "CNH* has an atom of C sunk below the slab's outer ones, and lies 0.29 eV in rev-vdW-DF2 under its lowest pose without that. Sites under a face weren't sought, so another face's or fragment's may have been missed.", "CN* has no spin in r²SCAN+rVV10, which would make the slab a stronger magnet. Its energy includes rev-vdW-DF2's change with spin less the clean slab's, of 0.00 eV.", "CN* had the program's warning on its electronic state: unconfirmed state.", "H* has no spin in r²SCAN+rVV10, which would make the slab a stronger magnet. Its energy includes rev-vdW-DF2's change with spin less the clean slab's, of -0.03 eV.", "H* had the program's warning on its electronic state: changed order, unconfirmed state.", "The top has no spin in r²SCAN+rVV10, which would make the slab a stronger magnet. Its energy includes rev-vdW-DF2's change with spin less the clean slab's, of -0.02 eV.", "The top had the program's warning on its electronic state: changed order, unconfirmed state."]}, "run_times": ["a search for a fragment's poses with the learned potential PET-MAD (93 atoms): 189 s on 16 vCPUs (Intel Xeon).", "a search for a step's saddles with the learned potential PET-MAD, 2 runs (93 atoms): 1,150 to 1,594 s each on 16 vCPUs (AMD EPYC, Intel Xeon).", "rev-vdW-DF2 search for a saddle and its ends in our DFT code, with the learned potential PET-MAD choosing the steps, 3 runs (93 atoms): 1,122 to 3,038 s each on 16 vCPUs (AMD EPYC, Intel Xeon).", "rev-vdW-DF2 relaxation of a slab in our DFT code (90 atoms): 360 s on 16 vCPUs (AMD EPYC).", "rev-vdW-DF2 single point on a slab in our DFT code, with a search for lower electronic states, 5 runs (90 to 93 atoms): 71 to 2,087 s each on 16 vCPUs (AMD EPYC, Intel Xeon).", "r²SCAN+rVV10 single point on a slab in our DFT code, with a search for lower electronic states, 2 runs (90 to 93 atoms): 187 to 336 s each on 16 vCPUs (AMD EPYC, Intel Xeon).", "optB88-vdW single point on a slab in our DFT code, with a search for lower electronic states, 2 runs (90 to 93 atoms): 1,603 to 3,550 s each on 16 vCPUs (Intel Xeon).", "RPBE single point on a slab in our DFT code, with a search for lower electronic states, 2 runs (90 to 93 atoms): 799 to 1,143 s each on 16 vCPUs (AMD EPYC).", "searches for saddles and their ends with a learned potential, and not DFT (93 atoms): 19 s on one shared H100.", "rev-vdW-DF2 force constants of an adsorbate by finite differences in our DFT code (93 atoms): 759 s on 16 vCPUs (AMD EPYC)."]}